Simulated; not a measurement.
{"formula": "Ba8AuBi5", "space_group": "I-4", "property": "orbital make-up of the electronic states", "method": {"name": "r²SCAN+rVV10, with Löwdin's projections of the states", "program": "our DFT code", "known_error": "In our tests on 61 crystals, our DFT code and VASP agreed within 0.05 eV on a centre and 1 point on a share nine times in ten, but another choice of orbitals often changes a share by 10 to 60% of itself, and typically moves a centre by 0.1 eV, or by 0.3 for an early metal's d and 0.7 for a metal's p."}, "notes": ["Our DFT code projects the states on free atoms' orbitals, made orthogonal by Löwdin's method, and our own script averages over energy, so counts and shares are approximate.", "A shell's centre is the mean energy of the middle 80% of its filled states, over all its element's atoms, and its marks are the means around their 10% and 90% points. Its count includes its share of the bonds, so a formally empty shell has one too.", "Energies are from the valence-band top, and states are counted down to −12 eV, or −17 for Ba 5p, Bi 6s and Bi 6p. A shell may have gaps between its marks, so its centre is a mean and needn't be a level. Weight in a distant band can pull a mark far out, and the centre too.", "The shares of the highest filled and the lowest empty state are means over any states that are degenerate with them. Those within 0.3 eV can differ, since a flatter band nearby can outweigh that state.", "The rest of the states lies in shells that aren't named, such as most elements' outer s, or in no orbital, as between the atoms. Most metals' empty p shells aren't projected on, so their neighbours' counts and shares take in part of that weight.", "The empty d shell of Ba is projected on for the shares, and not for the counts.", "The d shell of Ba is wide enough to take in part of the neighbours' states, so its weight in the filled states can be too high.", "These states are calculated without spin–orbit coupling, which would split Au 5d, Ba 5p and Bi 6p, and could mix or swap the make-up of the band edges.", "The remaining notes are on the crystal's structure and ground state.", "The ground state's two gaps alone don't show whether spin–orbit coupling has inverted the bands.", "Without spin–orbit coupling, the gap in r²SCAN+rVV10 of a compound of Pb, Bi or Po can be far wider than the real one, as it is in PbTe and Bi₂Te₃.", "With spin–orbit coupling a gap in r²SCAN+rVV10 is usually too narrow, unless the bands are inverted, so it needn't be nearer the real one than the gap without."], "values": {"filled_shells": {"Ba 5p": {"electrons_per_atom": 6.0, "centre_eV": -13.6, "lower_mark_eV": -13.9, "upper_mark_eV": -13.4}, "Au 5d": {"electrons_per_atom": 9.9, "centre_eV": -3.99, "lower_mark_eV": -4.1, "upper_mark_eV": -3.9}, "Bi 6s": {"electrons_per_atom": 1.8, "centre_eV": -9.39, "lower_mark_eV": -9.9, "upper_mark_eV": -9.2}, "Bi 6p": {"electrons_per_atom": 4.9, "centre_eV": -0.9, "lower_mark_eV": -1.7, "upper_mark_eV": -0.3}}, "shares_within_0.3_eV_of_the_valence_band_top_percent": {"Bi 6p": 70, "Ba 5d": 24, "the rest": 5}, "shares_within_0.3_eV_of_the_conduction_band_bottom_percent": {"Ba 5d": 68, "Bi 6p": 7, "Bi 6s": 1, "the rest": 24}, "shares_of_the_highest_filled_state_percent": {"Bi 6p": 73, "Ba 5d": 21, "the rest": 5}, "shares_of_the_lowest_empty_state_percent": {"Ba 5d": 71, "Bi 6p": 5, "Bi 6s": 1, "the rest": 22}}, "structure": {"cell": {"a": 10.54, "c": 10.526}, "sites": [["Ba", "8g", 0.074, 0.181, 0.3108], ["Ba", "8g", 0.074, 0.3264, 0.9501], ["Au", "2a", 0, 0, 0], ["Bi", "2c", 0, 0.5, 0.25], ["Bi", "8g", 0.1281, 0.2514, 0.6291]], "relaxed_in": "r²SCAN+rVV10", "starting_structure": "a calculated one from the Alexandria database"}, "ground_state": {"method": "r²SCAN+rVV10", "program": "our DFT code", "energy_above_hull_meV_per_atom": 11, "magnetic_order": "none"}, "notes_on_the_results": {"notes": ["The highest energy at which Ba 5p holds most of the states is −13.34 eV, and the next band begins 3.55 eV above that."]}, "run_times": {"this_property": ["Our DFT code, r²SCAN+rVV10 single point with density of states, 2 runs (14 atoms, 4×4×4 k-mesh, 8×8×8 k-mesh for the density of states): 82 to 94 s each on 16 vCPUs (AMD EPYC).", "Of these, the runs added for the analysis of the shells (methods run: r²SCAN+rVV10) used 25 vCPU-minutes.", "Of these, the runs added for the analysis of the band edges (methods run: r²SCAN+rVV10) used 22 vCPU-minutes.", "A calculation may also rest on runs that weren't added for it."]}}